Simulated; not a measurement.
{"material": "amorphous Ta₀.₆Hf₀.₄O₂.₃ on monolayer WS₂", "family": "amorphous insulators on monolayer channels", "design": {"channel": "WS2", "host": "Ta", "guest": "Hf", "share": 0.4, "nitrogen": 0}, "what": "band alignment of amorphous Ta₀.₆Hf₀.₄O₂.₃ and monolayer WS₂, as the mean of 16 stacks", "method": "A stack is periodic, with one perfect trigonal prismatic sheet of 12 formula units between the two faces of a film of the insulator. The film was melted and quenched alone by the learned potential PET-MAD, with every mass set to 25 u, and four hydrogens on each face, which extra anions balance (two H₂O in an oxide). Restraints kept it within 21 Å, the anions apart, and each hydrogen on an anion near its face. That potential, with D3's dispersion, laid the sheet on the film and set the stack's height. Then r²SCAN+rVV10 relaxed its atoms for up to about eight steps at Γ, and r²SCAN at one other k-point lined up the sheet and the film's middle by the potentials at their atoms. The insulator's edges are medians over 6 cells of the glass alone, which PET-MAD quenched and r²SCAN relaxed. They are from PBE0 with 1/ε∞ of exact exchange, in one snapshot of PET-MAD's zero-point and 300 K vibrations. The sheet is cut from the 2H crystal, as r²SCAN+rVV10 relaxes that. Its edges are the free sheet's in HSE06, each moved as spin–orbit coupling moves r²SCAN's. The code is our DFT code, but for the crystal, the spin–orbit shifts and the glass's ε∞, which are VASP's. The optical permittivity is from r²SCAN in VASP.", "check_against_measurements": {"summary": "This method failed its check, against 20 barriers for holes by photoemission on MoS₂ and WS₂ of one or more layers. A change of insulator was 1.31 eV off (root mean square), where 0.5 was allowed and predicting no change gives 1.28. The values were 1.0 eV off, and the worst, one each of TiO₂ and ZnO, 2.5 eV. Three changes of channel on silica were 0.95 eV off, against 0.57. Six conduction edges by internal photoemission were from 0.4 eV too low to 1.4 eV too high. These figures are from before hydrogen was tethered to the anions in the melt. The channel's gap, which the barrier for electrons subtracts, is unchecked, as are the density, the permittivity and the bonds.", "properties": {}}, "caveats": ["The barriers rest on the dipoles of the film's faces, which the potential and the assumed amount of hydrogen set, and the standard errors leave that out. The potential feels no long-range field, and nothing keeps a film unpolarised. So a stack's barriers are for the film's middle, between faces whose own can differ by 2 eV. An insulator that is grown on a sheet may meet it quite differently, and its screening of the sheet's gap isn't included.", "A stack has a gap if r²SCAN gives it over 0.3 eV at its one k-point. The others are averaged in, and the mean is unsound if they are the majority.", "By our own rule, a cell is partly crystallised if its cations' strongest Bragg peak is over half a perfect crystal's. Glassy ones have 0.15 to 0.4 of it, and some lie between.", "The hybrid's gaps of these glasses can miss those of real films by about 2 eV either way. Silica's is 9.9 eV against a measured 8.9 (Afanas'ev and Stesmans, 2000).", "The quick quench leaves defects in some films, such as molecules of water, or silicon with under four anions."], "percent_of_stacks_with_a_gap": 100.0, "channel_gap_ev": 2.09, "values": {"electron_barrier_ev": 1.111, "hole_barrier_ev": 2.431, "insulator_gap_ev": 5.632, "density_g_cm3": 7.55, "optical_permittivity": 4.013}, "standard_errors_of_sampling": {"electron_barrier_ev": 0.116, "hole_barrier_ev": 0.11, "insulator_gap_ev": 0.06, "density_g_cm3": 0.126, "optical_permittivity": 0.056}, "standard_deviation_between_stacks_ev": 0.397, "with_the_glass_edges_from": {"r2scan": {"electron_barrier_ev": 0.477, "hole_barrier_ev": 1.529}, "hse06": {"electron_barrier_ev": 0.868, "hole_barrier_ev": 2.204}, "dielectric_dependent_pbe0_at_rest": {"electron_barrier_ev": 1.253, "hole_barrier_ev": 2.588}}, "partly_crystallised_but_counted_with_the_rest": {"stacks": "0 of 16", "cells_of_the_glass": "0 of 6"}, "estimate_for_four_sheets": {"how": "No such stack was calculated. Four free sheets' edges are placed by the potentials at their outermost sheet's atoms, in the monolayer's line-up. They are from a 6×6 k-mesh, which can widen the gap by about 0.1 eV.", "electron_barrier_ev": 1.146, "hole_barrier_ev": 2.812, "channel_gap_ev": 1.674}, "definitions": "The barrier for holes is the channel's valence edge less the insulator's, and that for electrons is the insulator's conduction edge less the channel's. By our own rule, the glass's valence edge passes over one filled level for every 20 anions, which in oxides usually puts it 0.2 to 0.7 eV under the highest, and with nitrogen can put it further. Its conduction edge passes over up to as many empty levels that are spread over fewer than ten atoms.", "run_times": ["r²SCAN and HSE06 on the channel in our DFT code, 2 runs (3 to 12 atoms): 22 to 28 s each on 16 vCPUs (AMD EPYC, Intel Xeon).", "melt, quench and vibrations of the glass with PET-MAD, 6 runs (99 atoms): 2,014 to 2,420 s each on 4 vCPUs (AMD EPYC).", "r²SCAN relaxation of the glass in our DFT code, 6 runs (99 atoms): 110 to 450 s each on 16 vCPUs (AMD EPYC, Intel Xeon).", "levels of the glass in our DFT code, once with HSE06 and twice with dielectric-dependent PBE0, 6 runs (99 atoms): 310 to 580 s each on 16 vCPUs (AMD EPYC, Intel Xeon).", "melt and quench of the film with PET-MAD, 16 runs (121 atoms): 1,759 to 2,041 s each on 4 vCPUs (AMD EPYC).", "relaxation of the sheet on the film with PET-MAD and D3, 16 runs (157 atoms): 430 to 992 s each on 4 vCPUs (AMD EPYC).", "r²SCAN+rVV10 relaxation of the stack in our DFT code, 16 runs (157 atoms): 80 to 158 s each on 16 vCPUs (AMD EPYC, Intel Xeon)."]}